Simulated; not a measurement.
{"formula": "Y2Ni4IrGe3", "space_group": "P-4m2", "property": "optical response and colour of a metal", "method": {"name": "r²SCAN", "program": "dft", "known_error": "In our tests on 21 metals, its reflectance near 633 nm missed the measured one by 4 percentage points in the median, but by 19 to 28 in copper, TiN and AuAl₂, and in an earlier test by 38 in VN."}, "notes": ["The spectrum is that of independent particles, without local fields or spin–orbit coupling. The free electrons' damping isn't calculated, but taken as 0.1 eV. The transitions between bands are smeared by 0.1 eV, and their lifetimes, which would smooth peaks and dips, are left out.", "A reflectance is a flat surface's at normal incidence, and the colour is that of its mirror reflection in daylight. They and ε are means over polarisations. The film is free-standing and has that mean ε, and the sunlight is AM1.5G. The sphere is far smaller than the wavelength, and a value for a range is a mean over photon energy.", "The lowest plasmon is taken as the first energy at which ε₁ rises through zero with an ε₂ under 2, or under 5 if that zero is sharp. The strongest peak of energy loss can lie far higher. Over 8 eV ε₁ often grazes zero, so the plasmon can be many eV wide, and another zero could have counted. Its energy hasn't been tested against measurement."], "structure": {"cell": {"a": 3.972, "c": 9.99}, "sites": [["Y", "2g", 0, 0.5, 0.2499], ["Ni", "1a", 0, 0, 0], ["Ni", "1b", 0.5, 0.5, 0], ["Ni", "2g", 0, 0.5, 0.6407], ["Ir", "1c", 0.5, 0.5, 0.5], ["Ge", "1d", 0, 0, 0.5], ["Ge", "2g", 0, 0.5, 0.8727]], "relaxed_in": "r²SCAN", "starting_structure": "a calculated one from the Alexandria database"}, "values": {"unscreened_plasma_energy_of_free_electrons_eV": 4.08, "least_unscreened_plasma_energy_over_polarisations_eV": 2.2, "polarisation_of_plasmon_and_onset": "across c", "lowest_plasmon_eV": 16.24, "interband_onset_eV": null, "reflectance_percent": {"450 nm": 48, "550 nm": 54, "633 nm": 57, "650 nm": 57}, "permittivity_at_633_nm": {"ε1": -4.4, "ε2": 19}, "interband_ε2": {"0.5 eV": 78, "0.75 eV": 41, "1 eV": 29, "1.25 eV": 23, "1.5 eV": 21, "2 eV": 18, "3 eV": 9.8, "5 eV": 7.8}, "plasmonic_quality_−ε1/ε2_at_633_nm": 0.23, "colour_CIELAB": {"L*": 78, "a*": 2, "b*": 7, "C*": 7}, "sunlight_absorbed_by_an_opaque_piece_percent": 40, "daylight_through_a_10_nm_film_percent": 30, "width_of_hyperbolic_range_eV": 0.0, "absorption_of_a_small_sphere_in_water_um2_per_um3": {"400 to 700 nm": 20, "700 to 1350 nm": 6.0}, "mean_interband_ε2_from_800_to_2500_nm": 34}, "ground_state": {"method": "r²SCAN", "program": "dft", "energy_above_hull_meV_per_atom": 79, "magnetic_order": "none"}, "notes_on_the_results": {"notes": ["The free electrons' plasma energy is 4.08 eV (4.8 across c and 2.2 along c). The plasmon is given for light polarised across c, where the crystal conducts best. That polarisation's ε₁ first rises through zero at 2.45 eV, but with an ε₂ of 12 that is too damped to count as a plasmon. The lowest zero that is sharp, or has little loss, is the plasmon at 16.24 eV.", "For light polarised across c, the ε₂ of the transitions between bands is already over 1 at 0.3 eV, the lowest energy that is looked at, so no onset is given. A clear window, in which it stays under 1 just above the plasmon, is looked for only where the plasmon lies under 5 eV.", "At 633 nm, depending on the polarisation, it reflects 55% across c and 61% along c, a contrast of 6 points.", "The absorption of a small sphere of it in water has no strong, clear peak between 0.5 and 5 eV, but rises to 58 μm² per μm³ by 5 eV. The sphere's plasmon needs ε₁ near −3.5 and a small ε₂.", "From 3.82 eV to 4.40 eV, ε₁ is negative for one polarisation and positive for another, and that is the widest of several such stretches. But to count as hyperbolic it has to be larger in size than ε₂ in both, and no such range is 0.05 eV wide. Within that stretch it comes nearest at 4.00 eV, where ε is −0.55 + 9.0i across c and 4.2 + 10i along c."]}, "run_times": {"this_property": ["r²SCAN single point with independent-particle optics (10 atoms, 384 k-points, 192-point k-mesh for the optics, 164 bands, k·p interpolation between the k-points): 2.1 min on 4 vCPUs (AMD EPYC)."]}}